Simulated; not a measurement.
{"formula": "La2AuAs2O", "space_group": "C2/m", "property": "electronic permittivity and Born charges", "method": {"name": "HSE06 perturbation theory, with the ions held, on the structure from r²SCAN", "program": "dft", "known_error": "In our tests of HSE06 on 19 crystals without moments, the electronic permittivity was typically 2% from the measured one, and at worst 35% too low."}, "notes": ["The structure's stability wasn't tested in HSE06.", "The values leave out spin–orbit coupling."], "caution": "Some of these results are doubtful; see the notes after them.", "structure": {"cell": {"a": 15.634, "b": 4.393, "c": 10.361, "beta": 130.79}, "sites": [["La", "4i", 0.1356, 0, 0.318], ["La", "4i", 0.1772, 0, 0.7362], ["Au", "4i", 0.4135, 0, 0.1278], ["As", "4i", 0.1463, 0, 0.0279], ["As", "4i", 0.4456, 0, 0.5459], ["O", "4i", 0.2769, 0, 0.628]], "relaxed_in": "r²SCAN", "starting_structure": "a calculated one, made by putting other elements into a structure from the Materials Project or the Crystallography Open Database and relaxing it with the learned potential PET-OMat"}, "values": {"electronic_permittivity": null, "refractive_index": null, "principal_refractive_indices": null, "birefringence": null, "reflectance_below_the_gap": null, "electronic_polarisability_Å3_per_formula_unit": null, "electronic_permittivity_tensor": null, "born_charges_e": null}, "ground_state": {"method": "r²SCAN", "program": "dft", "energy_above_hull_meV_per_atom": 0, "magnetic_order": "none"}, "notes_on_the_results": {"notes": ["The numbers that follow are only as calculated, and are too unsure to count as results. The response to a field didn't converge with the k-points of our usual mesh, and no finer one was run.", "Electronic permittivity ε∞, with the ions held: 12.31 along b, and from 8.77 to 13.48 in the plane of a and c, with a mean of 11.52. Well below the gap and above the vibrations, the mean gives a refractive index of 3.394, and the birefringence is 0.711.", "Born charges in e, as means over directions: La1 +4.65 (principal values +4.12, +4.63 and +5.19), La2 +4.13 (principal values +3.06, +4.57 and +4.77), Au +0.19 (principal values −0.40, +0.35 and +0.61), As1 −3.04 (principal values −3.51, −2.97 and −2.65), As2 −2.29 (principal values −3.06, −2.64 and −1.17), O −3.63 (principal values −4.12, −3.70 and −3.09).", "Where the gap without exact exchange is narrow or closed, as it is here, HSE06's electronic permittivity can be far off.", "The remaining notes are on the crystal's structure and ground state.", "In r²SCAN, a gap as narrow as this crystal's is often half the real one, or less."]}, "run_times": {"this_property": ["HSE06 single point (12 atoms, 40 k-points): 30 s on 16 vCPUs (Intel Xeon).", "HSE06 DFPT permittivity and Born charges with their ground state (12 atoms, 40 k-points): 3.2 h on 32 vCPUs (Intel Xeon).", "Together these used 102 vCPU-hours."]}}